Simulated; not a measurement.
{"formula": "Ca2Ag7", "space_group": "Cmcm", "property": "Bader charges", "method": {"name": "r²SCAN, with Bader's analysis of the density", "program": "our DFT code", "known_error": "In our tests on over 100 crystals, our DFT code's and VASP's mean charges of an element differed by 0.01 e in the median, and by about 0.3 e at most, in perchlorates, where our DFT code's match a calculation with all the electrons."}, "notes": ["Sites are numbered by element in the order of the structure's list, and are given only where an element's atoms differ by 0.05 e or more.", "A Bader charge is not an oxidation state: in a salt it's usually smaller, and in an alloy it also counts how the atoms share the space.", "Our own script averages the atoms' charges, and gives any maximum of the density on a bond between two like atoms of a non-metal or metalloid to those atoms.", "Electrons between the atoms, as in an electride, count as an atom's unless the density has a maximum there."], "values": {"mean_charges_e": {"Ca": 1.4, "Ag": -0.4}, "charges_of_unlike_sites_e": {"Ag1": -0.35, "Ag2": -0.37, "Ag3": -0.43}, "mean_basin_volumes_Å3": {"Ca": 14.5, "Ag": 22.2}}, "structure": {"cell": {"a": 9.471, "b": 5.522, "c": 14.081}, "sites": [["Ca", "8f", 0, 0.1779, 0.1143], ["Ag", "4c", 0, 0.671, 0.25], ["Ag", "8g", 0.249, 0.9212, 0.25], ["Ag", "16h", 0.165, 0.3301, 0.5764]], "relaxed_in": "r²SCAN", "starting_structure": "a calculated one from the Materials Project"}, "ground_state": {"method": "r²SCAN", "program": "our DFT code", "energy_above_hull_meV_per_atom": 0, "magnetic_order": "none"}, "run_times": {"this_property": ["Our DFT code, r²SCAN single point with Bader charges (18 atoms, 252 k-points): 22 s on 16 vCPUs (AMD EPYC)."]}}